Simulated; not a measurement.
{"formula": "TiCuZnIn", "space_group": "Pmmm", "property": "plasma frequency and Fermi velocity", "method": {"name": "r²SCAN", "program": "The DFT code and BoltzTraP2 26.3.1", "known_error": "In our tests on 28 metals, its plasma frequencies missed the measured ones by 13% in the median and were mostly too high, most of all in the magnets Fe and FeSn, at 1.7 and 2.6 times the measured."}, "notes": ["BoltzTraP2 interpolated the bands from 1728 irreducible k-points. The sums over the Fermi surface are at 300 K, without spin–orbit coupling. The plasma frequency is Drude's, unscreened. All electrons are taken to have one mean free path λ, which isn't calculated. Correlations that make electrons heavier are left out.", "These are the figures of the magnetic order that is given, and can change much with that order."], "caution": "The crystal's structure or ground state is in some doubt; see the notes after the results.", "values": {"plasma_frequency_eV": 3.14, "rms_fermi_velocity_1e5_m_per_s": 4.02, "resistivity_times_mean_free_path_1e-16_ohm_m2": 22.6, "lowest_plasma_frequency_eV": 2.9, "highest_plasma_frequency_eV": 3.4, "resistivity_times_mean_free_path_along_best_axis_1e-16_ohm_m2": 18.8, "resistivity_times_mean_free_path_along_worst_axis_1e-16_ohm_m2": 27.1}, "structure": {"cell": {"a": 4.011, "b": 3.889, "c": 4.102}, "sites": [["Ti", "1a", 0, 0, 0], ["Cu", "1g", 0, 0.5, 0.5], ["Zn", "1f", 0.5, 0.5, 0], ["In", "1d", 0.5, 0, 0.5]], "relaxed_in": "r²SCAN", "starting_structure": "a calculated one from the Alexandria database"}, "ground_state": {"method": "r²SCAN", "program": "dft", "energy_above_hull_meV_per_atom": 90, "magnetic_order": "antiferromagnetic"}, "notes_on_the_results": {"notes": ["The plasma frequency is 3.40 eV along b, 3.11 along a and 2.90 along c, with a root mean square of 3.14. On their own k-mesh, these sums have 0.37 states per eV and atom at the Fermi level.", "The resistivity times λ is 18.8 × 10⁻¹⁶ Ω m² along b, 23.2 along a and 27.1 along c, with a harmonic mean of 22.6.", "The remaining notes are on the crystal's structure and ground state.", "Only some starts reach its moments, and DFT often gives such a metal moments that the real one lacks, so this one's may not be real."]}, "run_times": {"this_property": ["r²SCAN single point with band energies, 8 runs (8 atoms, 9×9×9 k-mesh, spin-polarised): from 11 s (bands at 110 k-points) to 28 s (bands at 864 k-points) on 16 vCPUs (AMD EPYC), summing to 2.8 min.", "BoltzTraP2, band interpolation and Boltzmann transport, 4 runs (8 atoms, 10 bands): from 6 s (110 irreducible k-points) to 20 s (1,728 irreducible k-points) on 4 vCPUs (Intel Xeon), summing to 45 s.", "Together these used 48 vCPU-minutes."]}}